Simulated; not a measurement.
{"formula": "LaIrSn", "space_group": "P-62m", "property": "orbital make-up of the electronic states", "method": {"name": "r²SCAN, with Löwdin's projections of the states", "program": "our DFT code", "known_error": "In our tests on 61 crystals, our DFT code and VASP agreed within 0.05 eV on a centre and 1 point on a share nine times in ten, but another choice of orbitals often changes a share by 10 to 60% of itself, and typically moves a centre by 0.1 eV, or by 0.3 for an early metal's d and 0.7 for a metal's p."}, "notes": ["Our DFT code projects the states on free atoms' orbitals, made orthogonal by Löwdin's method, and our own script averages over energy, so counts and shares are approximate.", "A shell's centre is the mean energy of the middle 80% of its filled states, over all its element's atoms, and its marks are the means around their 10% and 90% points. Its count includes its share of the bonds, so a formally empty shell has one too.", "Energies are from the Fermi level, and states are counted down to −12 eV, or −17 for La 5d, Sn 5s and Sn 5p. A shell may have gaps between its marks, so its centre is a mean and needn't be a level. Weight in a distant band can pull a mark far out, and the centre too.", "Densities of states are of both spins, and are converged to about 5%, except beside narrow peaks and in dips. Those at the Fermi level are averaged over about 0.1 eV, so beside a steep edge they take in its tail.", "The rest of the states lies in shells that aren't named, such as most elements' outer s, or in no orbital, as between the atoms. Most metals' empty p shells aren't projected on, so their neighbours' counts and shares take in part of that weight.", "The d shell of La is wide enough to take in part of the neighbours' states, so its weight in the filled states and at the Fermi level can be too high.", "The f shell of La is empty in the free atom, so its count is mixed in from other states, and its weight in the filled states and at the Fermi level depends much on the projection.", "These states are calculated without spin–orbit coupling, which would split Ir 5d and Sn 5p."], "structure": {"cell": {"a": 7.516, "c": 4.242}, "sites": [["La", "3f", 0.4167, 0, 0], ["Ir", "1a", 0, 0, 0], ["Ir", "2d", "1/3", "2/3", 0.5], ["Sn", "3g", 0.7544, 0, 0.5]], "relaxed_in": "r²SCAN", "starting_structure": "a calculated one from the Materials Project"}, "values": {"filled_shells": {"La 5d": {"electrons_per_atom": 2.2, "centre_eV": -2.59, "lower_mark_eV": -6.3, "upper_mark_eV": -0.4}, "La 4f": {"electrons_per_atom": 0.2, "centre_eV": -1.74, "lower_mark_eV": -3.5, "upper_mark_eV": -0.3}, "Ir 5d": {"electrons_per_atom": 8.1, "centre_eV": -2.34, "lower_mark_eV": -3.7, "upper_mark_eV": -1.2}, "Sn 5s": {"electrons_per_atom": 1.3, "centre_eV": -7.62, "lower_mark_eV": -9.5, "upper_mark_eV": -3.4}, "Sn 5p": {"electrons_per_atom": 2.7, "centre_eV": -2.93, "lower_mark_eV": -6.9, "upper_mark_eV": -0.5}}, "states_at_the_fermi_level_per_eV_per_atom": 0.7, "mean_states_per_eV_per_atom_in_ranges_from_the_fermi_level": {"−1.5 to 0 eV": 0.64, "−0.3 to 0 eV": 0.58, "0 to 0.3 eV": 0.52, "0 to 1.5 eV": 0.42}, "shares_at_the_fermi_level_percent": {"La 5d": 35, "Sn 5p": 27, "Ir 5d": 23, "La 4f": 5, "Sn 5s": 1, "the rest": 9}, "states_at_the_fermi_level_per_eV_per_atom_of_its_element": {"La 5d": 0.74, "La 4f": 0.1, "Ir 5d": 0.49, "Sn 5s": 0.028, "Sn 5p": 0.56}}, "ground_state": {"method": "r²SCAN", "program": "our DFT code", "energy_above_hull_meV_per_atom": 0, "magnetic_order": "none"}, "notes_on_the_results": {"notes": ["Within 1.5 eV of the Fermi level the density of states, per eV and atom and averaged over about 0.1 eV, is highest (0.94) at −0.55 eV. Within 1.5 eV of the Fermi level it is lowest (0.25) at +0.85 eV."]}, "run_times": {"this_property": ["Our DFT code, r²SCAN single point with density of states (9 atoms, 324 k-points, 1,600-point k-mesh for the density of states): 36 s on 16 vCPUs (AMD EPYC)."]}}